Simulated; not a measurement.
{"formula": "Rb4Cl3F", "space_group": "Cmmm", "property": "effective masses", "method": {"name": "r²SCAN+rVV10 without spin–orbit coupling or phonons, as the bare bands' conductivity masses, averaged over each edge's carriers at 300 K", "program": "The DFT code and BoltzTraP2 26.3.1", "known_error": "We have no test on bands as narrow as its holes', whose masses depend strongly on the functional, and whose real carriers often hop as small polarons, while in our tests the electrons' masses of 12 semiconductors were 8% off HSE06's."}, "notes": ["A carrier's mass is the harmonic mean over directions.", "The distance to the next band is the least at one k-point, among the states within 0.1 eV of the edge.", "Values are capped at 50 mₑ. A heavier mass is only rough, and the interpolation's noise can make it far too light.", "The remaining notes are on the crystal's structure and ground state.", "The gap of a halide in r²SCAN+rVV10 is typically 25 to 35% too narrow, by our tests."], "values": {"electron_mass_mₑ": 0.45, "electron_density_of_states_mass_mₑ": 0.45, "effective_density_of_conduction_states_at_300_K_per_cm3": 7.5e+18, "conduction_bottom_at": "Γ", "distance_to_the_next_conduction_band_eV": 1.0, "hole_mass_mₑ": 6.2, "hole_masses_by_direction_mₑ": {"along c": 2.1, "along a": "over 50", "along b": "over 50"}, "hole_density_of_states_mass_mₑ": 9.0, "effective_density_of_valence_states_at_300_K_per_cm3": 6.8e+20, "valence_top_at": "Γ", "distance_to_the_next_valence_band_eV": 0.03}, "structure": {"cell": {"a": 8.96, "b": 12.643, "c": 4.473}, "sites": [["Rb", "4g", 0.2257, 0, 0], ["Rb", "4j", 0, 0.2327, 0.5], ["Cl", "2c", 0.5, 0, 0.5], ["Cl", "4e", 0.25, 0.25, 0], ["F", "2d", 0, 0, 0.5]], "relaxed_in": "r²SCAN+rVV10", "starting_structure": "a calculated one from the Alexandria database"}, "ground_state": {"method": "r²SCAN+rVV10", "program": "dft", "energy_above_hull_meV_per_atom": 46, "magnetic_order": "none"}, "notes_on_the_results": {"notes": ["Holes, whose edge lies at Γ: 2.14 mₑ along c, 100 along a and over 260 along b, with a harmonic mean of 6.22. Their density-of-states mass, with all bands and valleys, is 9.00 mₑ. At the edge's own wavevector, the next band lies 0.12 eV lower. Among the states within 0.1 eV of the edge, that vertical distance falls to about 0.03 eV."]}, "run_times": {"this_property": ["r²SCAN+rVV10 single point with band energies, 2 runs (8 atoms, 45 k-points): 8 s (bands at 4 k-points) and 13 s (bands at 48 k-points) on 4 vCPUs (Intel Xeon).", "r²SCAN+rVV10 single point with band energies, 4 runs (8 atoms, 45 k-points): from 9 s (bands at 133 k-points) to 13 s (bands at 320 k-points) on 16 vCPUs (Intel Xeon), summing to 45 s.", "BoltzTraP2, band interpolation and Boltzmann transport (8 atoms, 6 bands, 241 irreducible k-points): 10 s on 4 vCPUs (AMD EPYC).", "Together these used 14 vCPU-minutes."]}}